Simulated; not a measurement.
{"step": "Ir(EtCp)(chd)* + O* → Ir(cyclo[C(CHCH3)CHCHCHCH])(chd)* + OH*", "abbreviations": {"EtCp": "ethylcyclopentadienyl, C7H9", "chd": "1,3-cyclohexadiene, C6H8"}, "face": "Ir(111)", "about": "Part of a network of reactions for the thermal atomic layer deposition of Ir on itself. The slab was cut from the crystal at rev-vdW-DF2's lattice (a = 3.859 Å), and is 11.1 Å thick, with its lowest 67% of atoms held. In rev-vdW-DF2's tests of this slab with Cl, CO and an adatom, a finer k-mesh than the energies' moved an energy of adsorption by up to 0.02 eV (1.0%), a wider cell (where the site was the same) by 0.05 eV (2.3%), and more held layers by 0.06 eV (2.9%), where the percentages are of those energies' mean size.", "method": "Plane-wave PAW DFT in our DFT code. rev-vdW-DF2 made the structures and vibrations, from starts that learned potentials proposed, and r²SCAN+rVV10, optB88-vdW and RPBE are single points on those structures. optB88-vdW is close kin to rev-vdW-DF2, so their agreement shows little, and RPBE has no dispersion, so it binds large fragments too weakly. A star marks what is adsorbed. Each fragment is alone in its cell on a clean face, where a film that grows is crowded and rough. Energies are electronic, with no zero-point energy unless they say so. The slab is Ir150, with its lowest 100 atoms held, in a cell of 1.61 nm² by 32.5 Å, with a dipole correction. Its k-mesh is 2×2 shifted for structures and 3×3 shifted for energies, which are extrapolated from a Gaussian smearing of 0.2 eV. Each energy had a search for lower electronic states. rev-vdW-DF2's also tested for a magnet, and the other methods have spin only where it found one. Wavenumbers are with the slab held still, so by the reduced mass the stretch of a bond to one of its atoms is too low, by up to about half where that atom is much the lighter. Reactants and products are each at their lowest found, and apart, from runs that aren't among those timed here. For a metal complex that any cycle doses, a whole silane, H2, O2, O3 and N2O, that is only among the forms in which it lands from the gas. Atoms count as bonded within 1.22 times the sum of their covalent radii plus 0.1 Å, and hollows of different stacking aren't told apart.", "search": "The learned potential PET-MAD began 18 scans and 40 guesses with the bonds half made, and refined the lowest, which it also tried at 24 other places. Another learned potential climbed from 32 copies of the lowest tops. DFT tried 4 of the lowest paths, and a lower one may exist. Moves between sites and conformers are taken to be faster than the step. One calculator jumped between all these structures, which is the likely cause of any warning on its trajectory's energy.", "known_errors": ["Against 15 barriers of small molecules on Ru, Rh, Ir and NiAl, derived from measurements (three are those of functionals that match molecular beams, one of them RPBE), the mean absolute error was 0.41 eV (46% of the mean size) in rev-vdW-DF2, 0.50 (55%) in r²SCAN+rVV10, 0.35 (39%) in optB88-vdW and 0.16 (18%) in RPBE. On average rev-vdW-DF2 put the 7 from the gas 0.56 eV (77%) too low, the 5 splittings on the surface 0.29 eV (31%) too low and the 3 recombinations 0.28 eV (22%) too high. In rev-vdW-DF2, 29 differences between them of over 0.2 eV (0.87 on average) were 58% off, and 86% had the right sign. So rev-vdW-DF2 missed our pass mark (0.2 eV and 25%, with differences under 50% off and 85% right in sign). RPBE met it. Trends between faces are barely tested. No measured case had a halogen, a precursor or a large ligand, or was on Mo or a silicide.", "In all 26 whole reactions that were checked against tabulated enthalpies (of metal halides, carbonyls and RuO₄), all four methods put the way from the gaseous precursor to the film too far uphill, by a mean 1.6 to 1.9 eV a molecule (47% to 57% of the mean size). Their spread doesn't show this error, and how it's shared among the steps is unknown.", "A random 162 steps were searched again on PET-MAD alone, about three times as hard and from another seed. In rev-vdW-DF2 its top was over 0.1 eV lower (about 14% of a typical barrier) in 24, and that much higher in 11. Only 10 of the lower ones were converged saddles that lead to the products, and those were at most 0.5 eV lower.", "As a test of the program alone, VASP made r²SCAN+rVV10 single points on the same structures for 1099 steps of smaller fragments without spin. Its barriers differed from our DFT code's by a mean 0.004 eV (0.6% of their mean size), and by at most 0.03."], "outcome": "The top is a saddle that was converged on DFT's forces, with a negative curvature along its mode. DFT relaxations from its two sides gave the structures before and after it. Those could stop at 0.05 eV/Å, so either may be a shelf and no true minimum.", "top_above_the_reactants_eV": {"rev-vdW-DF2": 1.34, "r²SCAN+rVV10": 1.56, "optB88-vdW": 1.34, "RPBE": 1.09, "range": "0.47 eV, 35% of their mean size (0.22 eV without RPBE)"}, "reaction_energy_eV": {"rev-vdW-DF2": -2.73, "r²SCAN+rVV10": -3.04, "optB88-vdW": -2.52, "RPBE": -1.22, "range": "1.82 eV, 77% of their mean size (0.52 eV without RPBE)", "signs": "agree"}, "rates": {"about": "By transition-state theory, at kT/h over the highest in free energy of the top and the two sides, with no tunnelling, diffusion or count of equivalent paths. Where two fragments meet, a constant is per site, and is to be multiplied by both coverages. The adsorbate's atoms vibrate harmonically on a rigid slab, with imaginary modes and those under 50 cm⁻¹ raised to that, which understates the entropy of what is loosely bound.", "°C": [200, 300, 400], "forward": {"rev-vdW-DF2_zero_point_change_to_the_top_eV": -0.11, "rev-vdW-DF2_prefactor_over_the_top_at_300_°C_per_s": "9.9e+13", "log10_rate_constant_per_s": {"rev-vdW-DF2": [0.8, 3.2, 4.9], "r²SCAN+rVV10": [-1.5, 1.3, 3.3], "optB88-vdW": [0.8, 3.2, 4.9], "RPBE": [3.5, 5.4, 6.8], "range": [5.0, 4.1, 3.5], "range_without_RPBE": [2.3, 1.9, 1.6]}}, "backward": {"rev-vdW-DF2_zero_point_change_to_the_top_eV": -0.08, "rev-vdW-DF2_prefactor_over_the_top_at_300_°C_per_s": "4.8e+15", "log10_rate_constant_per_s": {"rev-vdW-DF2": [-26.9, -19.4, -14.1], "r²SCAN+rVV10": [-32.5, -24.0, -18.0], "optB88-vdW": [-24.7, -17.5, -12.5], "RPBE": [-8.1, -3.8, -0.8], "range": [24.4, 20.2, 17.2], "range_without_RPBE": [7.8, 6.5, 5.5]}}}, "in_rev-vdW-DF2": {"apart": {"Ir(EtCp)(chd)*": "C to 1 Ir", "O*": "O to 3 Ir", "Ir(cyclo[C(CHCH3)CHCHCHCH])(chd)*": "Ir to 3 Ir; C to 1 Ir (×6)", "OH*": "O to 2 Ir"}, "along_the_path": {"before": {"eV_against_the_top_on_the_structures_mesh": -1.26, "parting_C6–H8_Å": 1.11, "forming_H8–O32_Å": 2.5, "bonded": "C to 1 Ir; O to 3 Ir"}, "top": {"eV_against_the_top_on_the_structures_mesh": 0.0, "parting_C6–H8_Å": 1.55, "forming_H8–O32_Å": 1.09, "bonded": "C to 1 Ir; O to 2 Ir"}, "after": {"eV_against_the_top_on_the_structures_mesh": -0.32, "parting_C6–H8_Å": 2.77, "forming_H8–O32_Å": 0.98, "bonded": "O to 2 Ir"}}, "at_the_top": {"bonds_to_the_slab_Å": {"C14–Ir(s)": [2.36], "O32–Ir(s)": [2.11, 2.12]}, "own_bonds_Å": {"C2–C6": 1.5, "Ir1–C9": 2.27, "C6–C9": 1.42, "Ir1–C10": 2.19, "C9–C10": 1.47, "Ir1–C12": 2.26, "C10–C12": 1.42, "Ir1–C14": 2.42, "C12–C14": 1.46, "Ir1–C16": 2.21, "C9–C16": 1.45, "C14–C16": 1.47, "Ir1–C18": 2.13, "Ir1–C20": 2.14, "C18–C20": 1.44, "Ir1–C22": 2.17, "C20–C22": 1.43, "C22–C24": 1.52, "C24–C27": 1.54, "Ir1–C30": 2.14, "C18–C30": 1.44, "C27–C30": 1.52}, "bader_charge_e": -0.2, "bader_charges_e": {"Ir1": 0.51, "C2": 0.03, "C6": -0.09, "C9": -0.07, "C10": -0.11, "C12": -0.08, "C14": -0.11, "C16": -0.14, "C18": -0.1, "C20": -0.09, "C22": -0.09, "C24": 0.06, "C27": 0.06, "C30": -0.06, "O32": -0.91}, "work_function_eV": {"clean": 5.75, "with_it": 4.14}, "d_band_centre_of_the_bonded_atoms_when_clean_eV": -2.13, "largest_move_of_a_slab_atom_Å": 0.09, "wavenumbers_cm-1": "473i 25 27 46 53 58 59 72 110 125 134 136 154 210 227 231 270 280 312 369 389 399 426 440 450 485 492 512 568 603 611 661 743 787 810 828 831 837 848 856 868 875 888 893 921 934 979 986 992 996 1007 1013 1034 1048 1049 1058 1082 1102 1129 1167 1168 1210 1227 1243 1269 1290 1301 1316 1336 1350 1359 1382 1386 1400 1416 1423 1429 1441 1450 1555 2890 2908 2922 2939 2961 2980 3006 3017 3040 3044 3055 3083 3099 3111 3120 3131", "structure_Å": "Ir1 0.00 0.00 4.79; C2 2.95 -2.58 3.80; H3 3.44 -2.06 2.96; H4 3.22 -2.02 4.72; H5 3.40 -3.58 3.88; C6 1.47 -2.66 3.61; H7 0.93 -3.41 4.21; H8 1.38 -3.60 2.38; C9 0.71 -1.52 3.26; C10 -0.75 -1.41 3.29; H11 -1.43 -2.23 3.51; C12 -1.13 -0.11 2.84; H13 -2.15 0.25 2.74; C14 0.06 0.63 2.45; H15 0.09 1.73 2.50; C16 1.18 -0.18 2.94; H17 2.23 0.11 2.87; C18 -1.14 0.69 6.46; H19 -2.15 1.07 6.33; C20 0.01 1.54 6.28; H21 -0.11 2.58 5.96; C22 1.27 0.87 6.32; H23 2.14 1.45 5.99; C24 1.55 -0.20 7.35; H25 2.42 -0.79 7.03; H26 1.84 0.28 8.30; C27 0.33 -1.12 7.55; H28 0.58 -2.16 7.34; H29 -0.03 -1.09 8.60; C30 -0.81 -0.70 6.64; H31 -1.65 -1.40 6.57; O32 1.40 -4.38 1.61; Ir(s) 0.03 0.72 0.09; Ir(s) 0.02 -3.99 0.05; Ir(s) 2.76 -3.99 0.05"}}, "notes": ["Ir(EtCp)(chd)* is taken as it lands from the gas, with no full bond from its Ir to the slab. A form with one may be much lower, and may be the one in which it lands on another face.", "Whatever has over nine atoms other than H is in a wider cell than the rest. Each energy is taken against its own cell's clean slab."], "doubts": ["Some of these results are doubtful; see the notes after them."], "notes_on_the_results": {"doubts": ["Ir(cyclo[C(CHCH3)CHCHCHCH])(chd)* has a ring that lies on the slab, and holds its Ir by only one carbon, so it's well on the way to splitting."]}, "run_times": ["a search for a fragment's poses with the learned potential PET-MAD (181 atoms): 1,815 s on 16 vCPUs (AMD EPYC).", "a search for a step's saddles with the learned potential PET-MAD (182 atoms): 4,958 s on 16 vCPUs (AMD EPYC).", "rev-vdW-DF2 search for a saddle and its ends in our DFT code, with the learned potential PET-MAD choosing the steps, 2 runs (182 atoms): 1,204 to 11,574 s each on 16 vCPUs (AMD EPYC).", "rev-vdW-DF2 relaxation of a slab in our DFT code (150 atoms): 177 s on 16 vCPUs (AMD EPYC).", "a run of our DFT code that needed more memory, 2 runs (150 to 182 atoms): 257 to 495 s each on 16 vCPUs (AMD EPYC).", "rev-vdW-DF2 single point on a slab in our DFT code, with a search for lower electronic states, 2 runs (150 to 182 atoms): 839 to 979 s each on 32 vCPUs (AMD EPYC).", "r²SCAN+rVV10 single point on a slab in our DFT code, with a search for lower electronic states, 2 runs (150 to 182 atoms): 796 to 1,447 s each on 16 vCPUs (AMD EPYC).", "optB88-vdW single point on a slab in our DFT code, with a search for lower electronic states, 2 runs (150 to 182 atoms): 234 to 272 s each on 16 vCPUs (AMD EPYC).", "RPBE single point on a slab in our DFT code, with a search for lower electronic states, 2 runs (150 to 182 atoms): 158 to 351 s each on 16 vCPUs (AMD EPYC).", "rev-vdW-DF2 single point on a slab in our DFT code, with a search for lower electronic states (150 atoms): 92 s on 16 vCPUs (AMD EPYC).", "searches for saddles and their ends with a learned potential, and not DFT (182 atoms): 61 s on one shared H100.", "rev-vdW-DF2 force constants of an adsorbate by finite differences in our DFT code, 6 runs (182 atoms): 1,983 to 3,349 s each on 16 vCPUs (AMD EPYC)."]}